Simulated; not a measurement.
{"formula": "PdCuAu4", "space_group": "C2/m", "property": "relaxed structure and formation energy", "method": {"name": "r²SCAN", "program": "dft", "known_error": "On alloys and other crystals with few anions or none in our tests, it missed measured formation enthalpies by 0.05 eV per atom and volumes by 1.5% on average. Its competing phases and elements may have used any of our builds. Put on one zero, their energies agreed within 0.13 meV per atom in nine of ten, but about one magnetic run in fifty ended in another state."}, "notes": ["A learned potential took the relaxation's first steps, and DFT finished it. No distortion of lower symmetry was looked for, except any that an order of spins or orbitals brings, so the crystal may be unstable against one.", "The values with spin–orbit coupling rest on a further run, with no atom moved. All the others leave it out.", "The hull is built from a list of measured and predicted phases of these elements, in the same method. Most of those were relaxed by a learned potential and then loosely by DFT, which in a few left the potential's cell as it was.", "In our tests the cohesive energies of 22 transition metals missed by 0.4 eV per atom on average, and a compound carries its elements' errors in proportion.", "The states at the Fermi level are averaged over about 0.1 eV.", "A label such as Au1 counts that element's sites, in the structure's order.", "The formation energy is relative to fcc Pd (ferromagnetic in r²SCAN, unlike the real metal; the moments lower that metal by about 10 meV per Pd atom), fcc Cu and fcc Au.", "Our list of phases has no other structure of this formula, so none was compared."], "caution": "Some of these results are doubtful; see the notes after them.", "values": {"formation_energy_eV_per_atom": -0.04, "energy_above_hull_meV_per_atom": 43, "cohesive_energy_eV_per_atom": 3.65, "band_gap_eV": 0.0, "states_at_fermi_level_per_eV_per_atom": 0.27, "unenhanced_sommerfeld_coefficient_mJ_per_K2_per_mol_of_atoms": 0.64, "density_g_per_cm3": 16.26, "volume_Å3_per_atom": 16.3, "magnetic_order": "none", "formation_energy_with_spin_orbit_eV_per_atom": -0.048, "band_gap_with_spin_orbit_eV": 0.0, "states_at_fermi_level_with_spin_orbit_per_eV_per_atom": 0.28, "dimensions_of_bonding": 3, "is_polar": false, "nearest_neighbours_Å": {"Cu–Au": 2.74, "Pd–Au": 2.74}, "neighbours": {"Pd": "8 Au (2 at 2.74, 4 at 2.79 and 2 at 2.88 Å) and 2 Cu at 2.80 Å", "Cu": "8 Au (2 at 2.74, 4 at 2.77 and 2 at 2.85 Å) and 2 Pd at 2.80 Å", "Au1": "3 Pd (1 at 2.74 and 2 at 2.79 Å), 6 Au at 2.76 to 2.90 Å and 1 Cu at 2.85 Å", "Au2": "3 Cu (1 at 2.74 and 2 at 2.77 Å), 6 Au at 2.76 to 2.85 Å and 1 Pd at 2.88 Å"}, "lowest_mixture_of_other_formulas": [{"formula": "PdAu3", "space_group": "P4/mmm", "share_of_atoms": 0.571, "formation_energy_eV_per_atom": -0.094, "structure_is_by_analogy": true}, {"formula": "CuAu2", "space_group": "I4/mmm", "share_of_atoms": 0.286, "formation_energy_eV_per_atom": -0.046, "structure_is_from": "Alexandria"}, {"formula": "PdCu3Au2", "space_group": "P4/nmm", "share_of_atoms": 0.143, "formation_energy_eV_per_atom": -0.115, "structure_is_from": "our own calculations"}], "energy_above_that_mixture_meV_per_atom": 43}, "structure": {"cell": {"a": 7.436, "b": 4.761, "c": 5.593, "beta": 98.81}, "sites": [["Pd", "2a", 0, 0, 0], ["Cu", "2c", 0, 0, 0.5], ["Au", "4i", 0.3291, 0, 0.836], ["Au", "4i", 0.3318, 0, 0.3424]], "relaxed_in": "r²SCAN", "before_relaxation": {"source": "a calculated one from the Alexandria database", "space_group": "C2/m", "cell": {"a": 7.537, "b": 4.802, "c": 5.657, "beta": 98.48}, "sites": [["Pd", "2a", 0, 0, 0], ["Cu", "2c", 0, 0, 0.5], ["Au", "4i", 0.3296, 0, 0.837], ["Au", "4i", 0.3321, 0, 0.3427]]}}, "notes_on_the_results": {"notes": ["In a separate calculation of its elastic constants at 0 K, a strain lowered the structure's energy, so it came out mechanically unstable. These values are for it undistorted.", "No lower state came from starting with parallel or opposed spins."]}, "run_times": {"relaxation_and_ground_state": ["The learned potential PET-MAD, first guess at the structure, which DFT may not use (6 atoms): 14 s on 4 vCPUs (AMD EPYC).", "r²SCAN single point, 8 runs (6 atoms): from 10 s (84 k-points, spin-polarised) to 29 s (972 k-points) on 4 vCPUs (AMD EPYC), summing to 2.2 min.", "r²SCAN single point, 5 runs (12 atoms, 192 k-points, spin-polarised, light settings): 8 to 22 s each on 16 vCPUs (AMD EPYC), summing to 76 s.", "r²SCAN relaxation, 2 runs (6 atoms, 5 steps): 12 s (400 k-points) and 16 s (972 k-points) on 16 vCPUs (AMD EPYC).", "r²SCAN single point with band energies (6 atoms, 486 k-points, bands at 636 k-points): 12 s on 16 vCPUs (AMD EPYC).", "r²SCAN single point with density of states (6 atoms, 192 k-points, 1,536-point k-mesh for the density of states): 10 s on 16 vCPUs (AMD EPYC).", "r²SCAN+SOC single point with density of states (6 atoms, 192 k-points, 1,536-point k-mesh for the density of states): 31 s on 16 vCPUs (AMD EPYC).", "Together these used 52 vCPU-minutes."]}}